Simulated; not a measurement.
{"formula": "CrFeAs", "space_group": "F-43m", "property": "optical response and colour of a metal", "method": {"name": "r²SCAN", "program": "dft", "known_error": "In our tests on 21 metals, its reflectance near 633 nm missed the measured one by 4 percentage points in the median, but by 19 to 28 in copper, TiN and AuAl₂, and in an earlier test by 38 in VN."}, "notes": ["The spectrum is that of independent particles, without local fields or spin–orbit coupling. The free electrons' damping isn't calculated, but taken as 0.1 eV. The transitions between bands are smeared by 0.1 eV, and their lifetimes, which would smooth peaks and dips, are left out.", "A reflectance is a flat surface's at normal incidence, and the colour is that of its mirror reflection in daylight. They and ε are means over polarisations. The film is free-standing and has that mean ε, and the sunlight is AM1.5G. The sphere is far smaller than the wavelength, and a value for a range is a mean over photon energy. The dip is the lowest clear local minimum from 390 to 750 nm, and its place is only rough.", "These are the figures of the magnetic order that is given, and can change much with that order. The plasma energy and colour can be far off if the moments are false.", "The lowest plasmon is taken as the first energy at which ε₁ rises through zero with an ε₂ under 2, or under 5 if that zero is sharp. The strongest peak of energy loss can lie far higher. Over 8 eV ε₁ often grazes zero, so the plasmon can be many eV wide, and another zero could have counted. Its energy hasn't been tested against measurement.", "The remaining notes are on the crystal's structure and ground state.", "r²SCAN puts the magnetic metals Cr, Fe and Co too low in energy beside many of their compounds, so one that has been made can seem unstable, most of all where that element is among its competing phases.", "r²SCAN can give a metal moments that are too large, or that the real one lacks, and can choose the wrong order.", "r²SCAN's large moments on Cr made several metals' volumes over 5% too large in our tests."], "caution": "The crystal's structure or ground state is in some doubt; see the notes after the results.", "values": {"unscreened_plasma_energy_of_free_electrons_eV": 3.79, "lowest_plasmon_eV": 16.87, "interband_onset_eV": null, "reflectance_percent": {"450 nm": 49, "550 nm": 41, "633 nm": 48, "650 nm": 47}, "permittivity_at_633_nm": {"ε1": 8.4, "ε2": 19}, "dip_in_reflectance": {"wavelength_nm": 530, "reflectance_percent": 40}, "interband_ε2": {"0.5 eV": 23, "0.75 eV": 25, "1 eV": 14, "1.25 eV": 12, "1.5 eV": 15, "2 eV": 19, "3 eV": 17, "5 eV": 13}, "colour_CIELAB": {"L*": 72, "a*": 8, "b*": -5, "C*": 10}, "sunlight_absorbed_by_an_opaque_piece_percent": 52, "daylight_through_a_10_nm_film_percent": 30, "absorption_of_a_small_sphere_in_water_um2_per_um3": {"400 to 700 nm": 12, "700 to 1350 nm": 6.7}, "mean_interband_ε2_from_800_to_2500_nm": 17}, "measured": ["Measured on CrFeAs (P-62m): plasma energy 0.879 eV (along c, 6 K, reflectance)."], "structure": {"cell": {"a": 5.667}, "sites": [["Cr", "4a", 0, 0, 0], ["Fe", "4c", 0.25, 0.25, 0.25], ["As", "4b", 0.5, 0.5, 0.5]], "relaxed_in": "r²SCAN", "starting_structure": "a calculated one from the Open Quantum Materials Database"}, "ground_state": {"method": "r²SCAN", "program": "dft", "energy_above_hull_meV_per_atom": 225, "magnetic_order": "ferrimagnetic"}, "notes_on_the_results": {"notes": ["The mean ε₁ first rises through zero at 1.08 eV, but with an ε₂ of 13 that is too damped to count as a plasmon. The lowest zero that is sharp, or has little loss, is the plasmon at 16.87 eV.", "Up to 8 eV, the mean ε₂ of the transitions between bands has local peaks of 19 at 2.0 eV, 20 at 2.8 eV and 14 at 4.8 eV. It is already over 1 at 0.3 eV, the lowest energy that is looked at, so no onset is given. A clear window, in which it stays under 1 just above the plasmon, is looked for only where the plasmon lies under 5 eV.", "Between 0.5 and 5 eV, a small sphere of it in water absorbs with its most prominent peak at 3.59 eV, where its cross-section for each volume is 32 μm² per μm³ and ε is 1.1 + 9.7i. By 5 eV that cross-section has risen further, to 41. The sphere's plasmon needs ε₁ near −3.5 and a small ε₂.", "The remaining notes are on the crystal's structure and ground state.", "Another structure of this formula, one built by analogy with a form of CrFeP, in space group Pnma, lies 113 meV per atom below the crystal."]}, "run_times": {"this_property": ["r²SCAN single point with independent-particle optics (3 atoms, 17×17×17 k-mesh, 49 bands, k·p interpolation between the k-points, spin-polarised): 62 s on 4 vCPUs (AMD EPYC)."]}}